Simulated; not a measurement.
{"formula": "Ni8RhS8", "space_group": "Fm-3m", "property": "optical response and colour of a metal", "method": {"name": "r²SCAN", "program": "dft", "known_error": "In our tests on 21 metals, its reflectance near 633 nm missed the measured one by 4 percentage points in the median, but by 19 to 28 in copper, TiN and AuAl₂, and in an earlier test by 38 in VN."}, "notes": ["The spectrum is that of independent particles, without local fields or spin–orbit coupling. The free electrons' damping isn't calculated, but taken as 0.1 eV. The transitions between bands are smeared by 0.1 eV, and their lifetimes, which would smooth peaks and dips, are left out.", "A reflectance is a flat surface's at normal incidence, and the colour is that of its mirror reflection in daylight. They and ε are means over polarisations. The film is free-standing and has that mean ε, and the sunlight is AM1.5G. The sphere is far smaller than the wavelength, and a value for a range is a mean over photon energy. The dip is the lowest clear local minimum from 390 to 750 nm, and its place is only rough.", "These are the figures of the magnetic order that is given, and can change much with that order. The plasma energy and colour can be far off if the moments are false.", "The lowest plasmon is taken as the first energy at which ε₁ rises through zero with an ε₂ under 2, or under 5 if that zero is sharp. The strongest peak of energy loss can lie far higher."], "caution": "The crystal's structure or ground state is in some doubt; see the notes after the results.", "values": {"unscreened_plasma_energy_of_free_electrons_eV": 2.68, "lowest_plasmon_eV": 4.2, "interband_onset_eV": null, "width_of_clear_window_above_plasmon_eV": 0.27, "reflectance_percent": {"450 nm": 51, "550 nm": 57, "633 nm": 55, "650 nm": 54}, "permittivity_at_633_nm": {"ε1": -0.93, "ε2": 21}, "dip_in_reflectance": {"wavelength_nm": 400, "reflectance_percent": 47}, "interband_ε2": {"0.5 eV": 76, "0.75 eV": 32, "1 eV": 18, "1.25 eV": 16, "1.5 eV": 18, "2 eV": 20, "3 eV": 8.5, "5 eV": 4.5}, "plasmonic_quality_−ε1/ε2_at_633_nm": 0.04, "colour_CIELAB": {"L*": 80, "a*": -4, "b*": 5, "C*": 6}, "sunlight_absorbed_by_an_opaque_piece_percent": 44, "daylight_through_a_10_nm_film_percent": 26, "absorption_of_a_small_sphere_in_water_um2_per_um3": {"400 to 700 nm": 21, "700 to 1350 nm": 7.2}, "mean_interband_ε2_from_800_to_2500_nm": 26}, "structure": {"cell": {"a": 9.997}, "sites": [["Ni", "32f", 0.373, 0.373, 0.373], ["Rh", "4a", 0, 0, 0], ["S", "8c", 0.25, 0.25, 0.25], ["S", "24e", 0.2426, 0, 0]], "relaxed_in": "r²SCAN", "starting_structure": "a guess, made by putting other elements into another crystal's structure, and relaxing or resizing it with learned potentials"}, "ground_state": {"method": "r²SCAN", "program": "dft", "energy_above_hull_meV_per_atom": 0, "magnetic_order": "ferromagnetic", "kind_of_order_is_decided_in_this_method": false}, "notes_on_the_results": {"notes": ["The mean ε₁ first rises through zero at 1.18 eV, but with an ε₂ of 14 that is too damped to count as a plasmon. The lowest zero that is sharp, or has little loss, is the plasmon at 4.20 eV.", "Up to 8 eV, the mean ε₂ of the transitions between bands has local peaks of 21 at 1.9 eV and 6.4 at 6.2 eV. It is already over 1 at 0.3 eV, the lowest energy that is looked at, so no onset is given. But it falls under 1 higher up. Counting only energies below 5 eV, it stays there longest from 4.20 eV, and that stretch ends at 4.47 eV. It stays under 1 from the plasmon up to 4.47 eV, which is a clear window of 0.27 eV.", "Between 0.5 and 5 eV, a small sphere of it in water absorbs with its most prominent peak at 3.87 eV, where its cross-section for each volume is 138 μm² per μm³ and ε is −2.5 + 2.6i. The sphere's plasmon needs ε₁ near −3.5 and a small ε₂.", "The remaining notes are on the crystal's structure and ground state.", "The magnetic order is undecided, since the lowest states are too close to rank with confidence. DFT often gives a metal weak moments that the real one lacks, so this one's may not be real."]}, "run_times": {"this_property": ["r²SCAN single point with independent-particle optics (17 atoms, 432 k-points, 230 bands, k·p interpolation between the k-points, spin-polarised): 59 s on 16 vCPUs (AMD EPYC)."]}}